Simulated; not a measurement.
{"material": "P4/mmm MnGa(101) on P6/mmm SrAg₅(10-10)", "family": "joints between two conductors", "design": {"substrate": "SrAg5", "film": "MnGa", "fit": 1}, "method": "One abrupt interface between two stoichiometric slabs in vacuum, at 0 K, with the film strained to the substrate. Indices are on the axes of each space group's standard setting. Each crystal was relaxed beforehand in r²SCAN+rVV10 in VASP. The learned potential PET-MAD ranked its faces and endings, and with D3 chose the arrangement, and but for magnetic metals and some other magnets set the film's thinning and inner displacements and each slab's far face, which DFT holds as they are. r²SCAN+rVV10 in our DFT code (PAW, 480 eV, dipole correction) relaxed up to 6 Å on each side of the interface, and the same atoms of each slab alone, for up to three pairs of endings. The values are those of the pair with the highest work of separation less the cost of its two cuts, which is the potential's less what the bare slabs gain in DFT.", "check_against_measurements": {"summary": "The works were compared with published values for 30 pairs. The 6 pairs of solid elements, whose values rest on estimated surface energies, were 0.27 J/m² off (root mean square), but the 24 of a metal on a carbide, nitride or boride, mostly measured as liquid drops and then raised by 28% (the median by which the solid metals' calculated surface energies exceed their liquids' measured surface tensions), were 1.3 J/m² too high on average, and their differences hardly beat predicting none (1.15 against 1.26 J/m²). The work functions of 41 faces, nearly all of elements, were 0.31 eV off, and 0.11 eV too low on average. Works between other compounds, and the distance, are unchecked. About a fifth of the library was added after this comparison: most of its magnets, ordered alloys and semimetals, every crystal of over 24 atoms, and those with Pr, Nd or a noble gas.", "properties": {"work of separation": {"bar": "missed, with an error in a change of 1.18 J/m², against a bar of 0.45 and 1.44 for predicting no change", "least_change_taken_as_resolved": "1.45 J/m²"}, "contact potential": {"bar": "missed, with an error in a change of 0.41 eV, against a bar of 0.30 and 0.82 for predicting no change", "least_change_taken_as_resolved": "0.45 eV"}}}, "warnings": ["r²SCAN often makes a magnetic metal's moments too large, as it may MnGa's.", "Nothing tests how far the two crystals would react in time, or whether this interface could be grown. Other faces, endings or oxygen contents can give very different values."], "caution": "Some of these results are doubtful; see the notes after them.", "substrate": {"formula": "SrAg5", "space_group": "P6/mmm", "lattice_lengths_A": [5.697, 5.697, 4.548], "face": "(10-10)", "cells_in_the_ending": 1, "outer_planes_before_relaxing": "Ag, Ag₂ at 0.8 Å, Ag at 1.6 Å", "on_the_relaxed_bare_face": "each element's outermost atom lies at a depth of 0.0 Å for Ag and 3.1 Å for Sr", "bare_work_function_eV": 4.17}, "film": {"formula": "MnGa", "space_group": "P4/mmm", "lattice_lengths_A": [2.766, 2.766, 3.642], "face": "(101)", "cells_in_the_ending": 1, "outer_planes_before_relaxing": "Mn₂Ga₂, Mn₂Ga₂ at 2.2 Å", "on_the_relaxed_bare_face": "each element's outermost atom lies at a depth of 0.0 Å for Ga and 0.1 Å for Mn", "note": "The lattice lengths are the unstrained crystal's, and the bare levels the strained film's.", "bare_work_function_eV": 4.62}, "fit": "2 cells of MnGa(101) on 2 of SrAg₅(10-10), with [010] along [1-210], in 51.8 Å² and 84 atoms; the film is strained by +3.0% and −0.5% in the plane and −1.3% along its normal", "values": {"work_of_separation_J_per_m2": 1.77, "shortest_distance_across_A": 2.61, "contact_potential_eV": 0.46}, "standard_errors": {}, "definitions": {"work_of_separation_J_per_m2": "The energy to part the interface into two relaxed slabs, with the film still strained.", "shortest_distance_across_A": "The shortest distance between an atom of the substrate and one of the film.", "contact_potential_eV": "The film's work function less the substrate's, on the bare faces that join."}, "search": ["the learned potential PET-MAD, with D3's dispersion, relaxed 32 placings of 2 pairs of endings, and has a work of separation of 2.39 J/m² for this one", "SrAg₅ ends, before relaxing and in one cell of its face, in Ag, Ag₂ at 0.8 Å, Ag at 1.6 Å", "MnGa ends, before relaxing and in one cell of its face, in Mn₂Ga₂, Mn₂Ga₂ at 2.2 Å", "MnGa's (101) is (111) on the fcc-like axes that are often used for it", "the potential has no spin, and was given V in place of Mn", "in the search, magnetic MnGa kept its bulk's structure throughout"], "other_endings": ["in the same DFT with SrAg₅ ending in SrAg, Ag at 1.6 Å, Ag₂ at 2.5 Å, which ranks 0.08 J/m² behind: contact potential +1.52 eV and work of separation 1.69 J/m², with a bare work function of 3.10 eV for SrAg₅ and Mn–Ag nearest across (its joined cell's furthest atom, of Ga, moved 0.27 Å)"], "bonding": "shortest distance across 2.61 Å (Ga–Ag, the film's atom first); contacts within 1.17 times their covalent radii and 0.7 Å of both atoms' shortest: Ga–Ag 15.4 per nm² at 2.61–2.99 Å, Mn–Ag 19.3 per nm² at 2.68–2.94 Å", "magnetism": ["bulk MnGa is antiferromagnetic, with 3.4 µB on Mn, which came lowest from 6 collinear starts in VASP's r²SCAN before it was relaxed, by 32 meV for each magnetic atom; longer and non-collinear orders weren't tried, and the real crystal's may differ", "in our DFT code's spheres, which differ from VASP's, its magnetic atoms nearest the interface have 3.7 µB on Mn, against 3.9 µB on Mn at the bare face; inside the slab they have 3.4 µB on Mn", "MnGa's cells are counted as magnetic ones, and its slab's moments needn't cancel", "with spins started as in the bulk, the joined cell has 0.0 µB, and its parts 0.0"], "moments_of_the_structures_atoms_bohr_magnetons": [-0.0, -0.0, -0.0, 0.0, 0.0, -0.0, -0.0, 0.0, -0.0, 0.0, 0.0, 0.0, -0.0, 0.0, 0.0, -0.01, -0.01, 0.01, 0.0, 0.0, 0.0, -0.0, -0.0, 0.0, 0.0, -0.0, 0.0, -0.0, -0.0, -0.0, 0.0, -0.0, -0.0, 0.01, 0.01, -0.01, 3.89, 0.02, -3.89, -0.02, 3.48, -0.0, -3.48, 0.0, 3.44, -0.0, -3.44, 0.0, 3.44, 0.0, -3.44, -0.0, 3.45, -0.0, -3.45, 0.0, 3.74, -0.03, -3.74, 0.03, 3.89, 0.02, -3.89, -0.02, 3.47, -0.0, -3.47, 0.0, 3.44, -0.0, -3.44, 0.0, 3.44, 0.0, -3.44, -0.0, 3.42, -0.0, -3.42, 0.0, 3.67, -0.03, -3.67, 0.03], "structure": {"cell_A": [[0.0, 5.697, 0.0], [-9.096, 0.0, 0.0], [0.0, 0.0, 40.32]], "symbols": "Sr Ag Ag Ag Ag Ag Sr Ag Ag Ag Ag Ag Sr Ag Ag Ag Ag Ag Sr Ag Ag Ag Ag Ag Sr Ag Ag Ag Ag Ag Sr Ag Ag Ag Ag Ag Mn Ga Mn Ga Mn Ga Mn Ga Mn Ga Mn Ga Mn Ga Mn Ga Mn Ga Mn Ga Mn Ga Mn Ga Mn Ga Mn Ga Mn Ga Mn Ga Mn Ga Mn Ga Mn Ga Mn Ga Mn Ga Mn Ga Mn Ga Mn Ga", "substrate_atoms": 36, "positions_from_the_learned_potential_A": [[-4.55, 2.85, 7.38], [-2.28, 0.0, 7.32], [-4.55, 0.0, 8.95], [-2.28, 1.43, 9.74], [-2.28, 4.26, 9.74], [-4.55, 2.85, 10.59], [-4.55, 0.0, 12.21], [-2.27, 2.85, 12.21], [-4.55, 2.85, 13.85], [-2.27, 4.27, 14.67], [-2.27, 1.42, 14.67], [-4.55, 5.7, 15.5], [-4.57, 2.84, 16.99], [-2.27, 0.0, 17.17], [-4.5, 0.01, 18.88], [-2.2, 1.41, 19.65], [-2.21, 4.29, 19.65], [-4.47, 2.84, 20.01], [-9.1, 2.85, 7.38], [-6.83, 0.0, 7.32], [-0.01, 0.0, 8.95], [-6.82, 1.43, 9.74], [-6.82, 4.26, 9.74], [-0.0, 2.85, 10.59], [0.0, 0.0, 12.21], [-6.82, 2.85, 12.21], [0.0, 2.85, 13.85], [-6.82, 4.27, 14.67], [-6.82, 1.42, 14.67], [0.0, 5.7, 15.5], [-0.02, 2.84, 16.98], [-6.81, 5.7, 17.17], [-9.05, 5.69, 18.87], [-6.76, 1.41, 19.66], [-6.75, 4.29, 19.65], [-9.02, 2.86, 20.01], [-5.36, 0.0, 33.0], [-7.63, 1.43, 33.0], [-0.81, 0.0, 33.0], [-3.08, 1.43, 33.0], [-3.69, 0.0, 30.83], [-5.97, 1.43, 30.83], [-8.24, 0.0, 30.83], [-1.42, 1.43, 30.83], [-2.03, 0.0, 28.65], [-4.3, 1.43, 28.65], [-6.58, 0.0, 28.65], [-8.85, 1.43, 28.65], [-0.36, 0.0, 26.48], [-2.64, 1.43, 26.48], [-4.91, 0.0, 26.48], [-7.19, 1.43, 26.48], [-7.8, 0.0, 24.31], [-0.97, 1.43, 24.31], [-3.25, 0.0, 24.31], [-5.52, 1.43, 24.31], [-6.13, 0.0, 22.13], [-8.41, 1.43, 22.13], [-1.58, 0.0, 22.13], [-3.86, 1.43, 22.13], [-5.36, 2.85, 33.0], [-7.63, 4.28, 33.0], [-0.81, 2.85, 33.0], [-3.08, 4.28, 33.0], [-3.69, 2.85, 30.83], [-5.97, 4.28, 30.83], [-8.24, 2.85, 30.83], [-1.42, 4.28, 30.83], [-2.03, 2.85, 28.65], [-4.3, 4.28, 28.65], [-6.58, 2.85, 28.65], [-8.85, 4.28, 28.65], [-0.36, 2.85, 26.48], [-2.64, 4.28, 26.48], [-4.91, 2.85, 26.48], [-7.19, 4.28, 26.48], [-7.8, 2.85, 24.31], [-0.97, 4.28, 24.31], [-3.25, 2.85, 24.31], [-5.52, 4.28, 24.31], [-6.13, 2.85, 22.13], [-8.41, 4.28, 22.13], [-1.58, 2.85, 22.13], [-3.86, 4.28, 22.13]], "relaxed_positions_A": [[-4.55, 2.85, 7.38], [-2.28, 0.0, 7.32], [-4.55, 0.0, 8.95], [-2.28, 1.43, 9.74], [-2.28, 4.26, 9.74], [-4.55, 2.85, 10.59], [-4.55, 0.0, 12.21], [-2.27, 2.85, 12.21], [-4.55, 2.85, 13.85], [-2.27, 4.27, 14.67], [-2.27, 1.42, 14.67], [-4.55, 5.7, 15.5], [-4.57, 2.85, 17.04], [-2.25, -0.0, 17.16], [-4.48, 0.0, 18.87], [-2.19, 1.41, 19.63], [-2.19, 4.29, 19.63], [-4.46, 2.85, 20.08], [-9.1, 2.85, 7.38], [-6.83, 0.0, 7.32], [-0.01, 0.0, 8.95], [-6.82, 1.43, 9.74], [-6.82, 4.26, 9.74], [-0.0, 2.85, 10.59], [0.0, 0.0, 12.21], [-6.82, 2.85, 12.21], [0.0, 2.85, 13.85], [-6.82, 4.27, 14.67], [-6.82, 1.42, 14.67], [0.0, 5.7, 15.5], [-0.02, 2.85, 17.04], [-6.8, 5.7, 17.16], [-9.03, 5.69, 18.87], [-6.74, 1.41, 19.63], [-6.74, 4.29, 19.63], [-9.0, 2.85, 20.08], [-5.43, 0.0, 33.04], [-7.71, 1.43, 33.04], [-0.89, 0.0, 33.04], [-3.16, 1.43, 33.04], [-3.77, 0.0, 30.87], [-6.04, 1.43, 30.87], [-8.32, 0.0, 30.87], [-1.5, 1.43, 30.87], [-2.11, 0.0, 28.69], [-4.38, 1.43, 28.69], [-6.65, 0.0, 28.69], [-8.93, 1.43, 28.69], [-0.4, 0.0, 26.51], [-2.67, 1.43, 26.51], [-4.95, 0.0, 26.51], [-7.22, 1.43, 26.51], [-7.78, 0.0, 24.35], [-0.97, 1.43, 24.31], [-3.23, 0.0, 24.35], [-5.52, 1.43, 24.31], [-6.1, 0.0, 22.08], [-8.37, 1.36, 22.13], [-1.55, 0.0, 22.08], [-3.82, 1.36, 22.13], [-5.43, 2.85, 33.04], [-7.71, 4.28, 33.04], [-0.89, 2.85, 33.04], [-3.16, 4.28, 33.04], [-3.77, 2.85, 30.87], [-6.04, 4.28, 30.87], [-8.32, 2.85, 30.87], [-1.5, 4.28, 30.87], [-2.11, 2.85, 28.69], [-4.38, 4.28, 28.69], [-6.65, 2.85, 28.69], [-8.93, 4.28, 28.69], [-0.4, 2.85, 26.51], [-2.67, 4.27, 26.51], [-4.94, 2.85, 26.51], [-7.22, 4.27, 26.51], [-7.8, 2.85, 24.33], [-0.97, 4.27, 24.31], [-3.25, 2.85, 24.33], [-5.52, 4.27, 24.31], [-6.18, 2.85, 22.13], [-8.37, 4.34, 22.13], [-1.63, 2.85, 22.13], [-3.83, 4.34, 22.13]], "largest_force_eV_per_A": 0.06}, "notes_on_the_results": {"warnings": ["Real MnGa of this structure is a ferromagnet (arXiv:1309.0298), unlike this order."]}, "run_times": ["structure search with the learned potential PET-MAD and D3 (84 atoms): 137 s on 16 vCPUs (AMD EPYC).", "r²SCAN+rVV10 relaxation of a slab in our DFT code, 5 runs (36 to 84 atoms): 43 to 726 s each on 16 vCPUs (AMD EPYC).", "r²SCAN+rVV10 single point of a slab in our DFT code, 2 runs (84 atoms): 253 to 282 s each on 60 vCPUs (Intel Xeon).", "r²SCAN+rVV10 single point of a slab in our DFT code, 3 runs (36 to 48 atoms): 36 to 71 s each on 16 vCPUs (AMD EPYC)."]}